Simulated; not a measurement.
{"formula": "KSr3Cu4Cl12", "space_group": "R32", "property": "electric field gradients and quadrupole couplings", "method": {"name": "r²SCAN+U+rVV10 (U = 3 eV on Cu)", "program": "dft", "known_error": "In our tests on 74 crystals, none a known magnet or with a U, 83 quadrupole couplings lay typically 10% from the measured ones, but small ones can be far off, and in four salts with nearly degenerate d orbitals Fe's Mössbauer splittings were mostly 1.6 to 3 times too large."}, "notes": ["The gradients are for atoms at rest. Vzz is the tensor's principal value of largest size. A coupling is the size of eQVzz/h, for the isotope's tabulated quadrupole moment Q (Stone, IAEA, INDC(NDS)-0833, 2021). A site's number counts its element's sites in the structure's order.", "The gradients are those of the magnetic state, whose order, uneven filling of the orbitals or slight distortion can give a site a gradient or an asymmetry that the structure's symmetry forbids. Where it makes a site's atoms differ, the largest is given. An NQR line leaves out the hyperfine field of that order, which would split it.", "The remaining notes are on the crystal's structure and ground state.", "r²SCAN+U+rVV10 can choose the wrong magnetic order, or give one to a crystal that really has none."], "caution": "Some of these results are doubtful; see the notes after them.", "structure": {"cell": {"a": 14.281, "c": 10.32}, "sites": [["K", "3a", 0, 0, 0], ["Sr", "9d", 0.5489, 0, 0], ["Cu", "3b", 0, 0, 0.5], ["Cu", "9e", 0.4365, 0, 0.5], ["Cl", "9e", 0.5959, 0, 0.5], ["Cl", "9e", 0.8457, 0, 0.5], ["Cl", "18f", 0.0305, 0.1969, 0.179]], "relaxed_in": "r²SCAN+U+rVV10 (U = 3 eV on Cu)", "starting_structure": "a calculated one from the Alexandria database"}, "values": {"sites": {"K": {"Vzz_1e21_V_per_m2": -0.1, "asymmetry": 0.0, "isotope": "39K", "quadrupole_coupling_size_MHz": 0.152, "highest_NQR_line_MHz": 0.076}, "Sr": {"Vzz_1e21_V_per_m2": 2.05, "asymmetry": 0.93, "isotope": "87Sr", "quadrupole_coupling_size_MHz": 15.1, "highest_NQR_line_MHz": 2.33}, "Cu1": {"Vzz_1e21_V_per_m2": 10.0, "asymmetry": 0.0, "Vzz_axis": "along c", "isotope": "63Cu", "quadrupole_coupling_size_MHz": 53.4, "highest_NQR_line_MHz": 26.7}, "Cu2": {"Vzz_1e21_V_per_m2": 3.51, "asymmetry": 0.93, "Vzz_axis": "along c", "isotope": "63Cu", "quadrupole_coupling_size_MHz": 18.6, "highest_NQR_line_MHz": 10.6}, "Cl1": {"Vzz_1e21_V_per_m2": 9.28, "asymmetry": 0.5, "isotope": "35Cl", "quadrupole_coupling_size_MHz": 18.3, "highest_NQR_line_MHz": 9.54}, "Cl2": {"Vzz_1e21_V_per_m2": 7.41, "asymmetry": 0.43, "isotope": "35Cl", "quadrupole_coupling_size_MHz": 14.6, "highest_NQR_line_MHz": 7.54}, "Cl3": {"Vzz_1e21_V_per_m2": 8.83, "asymmetry": 0.41, "isotope": "35Cl", "quadrupole_coupling_size_MHz": 17.5, "highest_NQR_line_MHz": 8.96}}}, "ground_state": {"method": "r²SCAN+U+rVV10", "program": "dft", "energy_above_hull_meV_per_atom": 131, "magnetic_order": "ferromagnetic", "kind_of_order_is_decided_in_this_method": false}, "notes_on_the_results": {"notes": ["By Löwdin's projections, Cu1's d orbitals hold 9.87 electrons, and dxy + dx²−y² − (dxz + dyz)/2 − dz² is −0.04, with z along the axis of Vzz; Cu2's d orbitals hold 9.72 electrons, and dxy + dx²−y² − (dxz + dyz)/2 − dz² is −0.20, with z along the axis of Vzz. These counts move charge from anions to cations, so they compare only between sites with like neighbours, and to about 0.03 electron. A positive imbalance makes Vzz more positive, but uneven p orbitals, which aren't counted, often outweigh it.", "At K, Sr, Cl1, Cl2 and Cl3, a coarser mesh of k-points may change the gradient by up to a quarter, or by 0.04 × 10²¹ V/m² where it is small.", "Where the asymmetry is near 1, Vzz's sign and axis say little.", "The remaining notes are on the crystal's structure and ground state.", "The magnetic order is undecided, since the lowest states are too close to rank with confidence.", "The electrons with a U may settle in several states, and this is the lowest that a search found in this cell.", "The ground state's Fermi level lies less than 0.1 eV below a gap of about 3.5 eV, with 1 hole between them for every 20 atoms. A functional without exact exchange, or a high symmetry, can spread out a carrier that the real crystal traps.", "The crystal comes out as a metal with its U, which suits insulators: a U favours moments, and an order of charges or orbitals that would open a gap can be missed."]}, "run_times": {"this_property": ["r²SCAN+U+rVV10 single point with electric field gradients, 2 runs (20 atoms, spin-polarised): 67 s (180 k-points) and 2.9 min (7×7×7 k-mesh) on 16 vCPUs.", "r²SCAN+U+rVV10 single point (20 atoms, 6×6×6 k-mesh, spin-polarised): 2.8 min on 16 vCPUs (Intel Xeon).", "Together these used 1.8 vCPU-hours."]}}